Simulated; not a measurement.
{"formula": "Cs2BeZrSe4", "space_group": "Fddd", "property": "orbital make-up of the electronic states", "method": {"name": "r²SCAN+rVV10, with Löwdin's projections of the states", "program": "our DFT code", "known_error": "In our tests on 61 crystals, our DFT code and VASP agreed within 0.05 eV on a centre and 1 point on a share nine times in ten, but another choice of orbitals often changes a share by 10 to 60% of itself, and typically moves a centre by 0.1 eV, or by 0.3 for an early metal's d and 0.7 for a metal's p."}, "notes": ["Our DFT code projects the states on free atoms' orbitals, made orthogonal by Löwdin's method, and our own script averages over energy, so counts and shares are approximate.", "A shell's centre is the mean energy of the middle 80% of its filled states, over all its element's atoms, and its marks are the means around their 10% and 90% points. Its count includes its share of the bonds, so a formally empty shell has one too.", "Energies are from the valence-band top, and states are counted down to −17 eV. A shell may have gaps between its marks, so its centre is a mean and needn't be a level. Weight in a distant band can pull a mark far out, and the centre too.", "The shares of the highest filled and the lowest empty state are means over any states that are degenerate with them. Those within 0.3 eV can differ, since a flatter band nearby can outweigh that state.", "The rest of the states lies in shells that aren't named, such as most elements' outer s, or in no orbital, as between the atoms. Most metals' empty p shells aren't projected on, so their neighbours' counts and shares take in part of that weight.", "The empty d shell of Cs isn't projected on, so the other atoms' shares take in part of that weight.", "These states are calculated without spin–orbit coupling, which would split Cs 5p and Se 4p.", "The remaining notes are on the crystal's structure and ground state.", "The gap in r²SCAN+rVV10 is typically 20 to 30% too narrow, by our tests."], "values": {"filled_shells": {"Cs 5p": {"electrons_per_atom": 6.0, "centre_eV": -7.98, "lower_mark_eV": -8.1, "upper_mark_eV": -7.9}, "Zr 4d": {"electrons_per_atom": 2.8, "centre_eV": null, "lower_mark_eV": null, "upper_mark_eV": -1.2}, "Se 4p": {"electrons_per_atom": 4.7, "centre_eV": -1.6, "lower_mark_eV": -3.1, "upper_mark_eV": -0.5}}, "shares_within_0.3_eV_of_the_valence_band_top_percent": {"Se 4p": 96, "Zr 4d": 1, "the rest": 2}, "shares_within_0.3_eV_of_the_conduction_band_bottom_percent": {"Zr 4d": 60, "Se 4p": 17, "the rest": 23}, "shares_of_the_highest_filled_state_percent": {"Se 4p": 98, "the rest": 2}, "shares_of_the_lowest_empty_state_percent": {"Zr 4d": 68, "Se 4p": 12, "the rest": 20}}, "structure": {"origin_choice": 2, "cell": {"a": 5.913, "b": 14.359, "c": 25.634}, "sites": [["Cs", "16g", 0.125, 0.125, 0.4481], ["Be", "8a", 0.125, 0.125, 0.125], ["Zr", "8b", 0.125, 0.125, 0.625], ["Se", "32h", 0.0978, 0.2816, 0.3228]], "relaxed_in": "r²SCAN+rVV10", "starting_structure": "a calculated one from the Alexandria database"}, "ground_state": {"method": "r²SCAN+rVV10", "program": "our DFT code", "energy_above_hull_meV_per_atom": 64, "magnetic_order": "none"}, "notes_on_the_results": {"notes": ["Part of Zr 4d lies far down, among the s bands, which pull its lower mark down to −8.0 eV, and can pull its centre too, which comes out at −2.08 eV, so neither is given as a value.", "The highest energy at which Cs 5p holds most of the states is −7.83 eV, and the next band begins 3.65 eV above that."]}, "run_times": {"this_property": ["Our DFT code, r²SCAN+rVV10 single point with density of states (16 atoms, 5×5×5 k-mesh, 11×11×11 k-mesh for the density of states): 1.9 min on 16 vCPUs (Intel Xeon)."]}}